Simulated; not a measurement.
{"formula": "LaFeO3", "space_group": "R-3c", "property": "Bader charges", "method": {"name": "r²SCAN+U (U = 2.5 eV on Fe), with Bader's analysis of the density", "program": "our DFT code", "known_error": "In our tests on over 100 crystals, our DFT code's and VASP's mean charges of an element differed by 0.01 e in the median, and by about 0.3 e at most, in perchlorates, where our DFT code's match a calculation with all the electrons."}, "notes": ["A Bader charge is not an oxidation state: in a salt it's usually smaller, and in an alloy it also counts how the atoms share the space.", "Our own script averages the atoms' charges, and gives any maximum of the density on a bond between two like atoms of a non-metal or metalloid to those atoms.", "The remaining notes are on the crystal's structure and ground state.", "A real form can lie above another if it is made at high pressure or temperature. DFT can also misrank two forms, as r²SCAN puts rutile above anatase, and hcp Co above bcc.", "In our tests on oxides, the gap in r²SCAN with a U missed measured ones by 0.5 eV on average, and was about as often too wide as too narrow.", "r²SCAN+U can choose the wrong magnetic order, or give one to a crystal that really has none."], "structure": {"cell": {"a": 5.596, "c": 13.454}, "sites": [["La", "6a", 0, 0, 0.25], ["Fe", "6b", 0, 0, 0], ["O", "18e", 0.4301, 0, 0.25]], "relaxed_in": "r²SCAN+U (U = 2.5 eV on Fe)", "starting_structure": "a measured one from the Crystallography Open Database"}, "values": {"mean_charges_e": {"La": 2.15, "Fe": 1.89, "O": -1.35}, "mean_basin_volumes_Å3": {"La": 17.6, "Fe": 7.2, "O": 12.0}}, "ground_state": {"method": "r²SCAN+U", "program": "our DFT code", "energy_above_hull_meV_per_atom": 6, "magnetic_order": "antiferromagnetic"}, "notes_on_the_results": {"notes": ["The remaining notes are on the crystal's structure and ground state.", "The crystal lies 6 meV per atom above another structure of this formula, a measured one (COD 1561805) in space group Pnma."]}, "run_times": {"this_property": ["Our DFT code, r²SCAN+U single point with Bader charges (10 atoms, 7×7×7 k-mesh, spin-polarised): 33 s on 4 vCPUs (AMD EPYC)."]}}